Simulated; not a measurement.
{"formula": "AuSn", "space_group": "P6_3/mmc", "property": "surface energy and work function", "of": {"face": "(1 0 -1 1)", "termination": "half a plane of Au, with Sn at 1.30 Å beneath it as cut"}, "method": {"name": "r²SCAN on a slab", "program": "dft", "known_error": "In our r²SCAN tests, work functions were 0.2 eV too low on average and up to 0.7 (37 faces of 16 crystals), and five elements' mean surface energies within 21% of measurement; compounds' are untested."}, "notes": ["The surface stress is rough: in our test on one face of a metal, it went from 0.8 to 1.9 N/m with the mesh and the thickness.", "The cut leaves half of one plane on each side, and a face that ends in a whole plane can have very different values.", "The cut breaks 17.0 Au–Sn (2.88 Å) and 3.4 Au–Au (2.80 Å) bonds per nm², for the two new faces together.", "The slab is bare and stoichiometric. A learned potential (PET-OMat) chose its cut and starting positions, from which r²SCAN relaxed it. A reconstruction may have been missed, and no other thickness was tried.", "The values leave out spin–orbit coupling."], "structure": {"cell": {"a": 4.355, "c": 5.602}, "sites": [["Au", "2a", 0, 0, 0], ["Sn", "2c", "1/3", "2/3", 0.25]], "relaxed_in": "r²SCAN", "starting_structure": "a measured one from the Crystallography Open Database", "slab": {"atoms": 40, "thickness_A": 15.6, "surface_cell": {"a": 7.1, "b": 8.71, "gamma": 107.9}}}, "values": {"surface_energy_J_per_m2": 0.65, "work_function_eV": 4.52, "tensile_surface_stress_averaged_over_directions_N_per_m": 0.6, "outer_atoms_move_out_from_slab_middle_A": {"Au": -0.75}}, "ground_state": {"method": "r²SCAN", "program": "dft", "energy_above_hull_meV_per_atom": 0, "magnetic_order": "none"}, "notes_on_the_results": {"notes": ["Another cut of this face gives 0.67 J/m², as the mean of its two sides."]}, "run_times": {"this_property": ["The learned potential PET-OMat, first guess at the structure, which DFT may not use (4 atoms): 8 s on 4 vCPUs (Intel Xeon).", "The learned potential PET-OMat, screening and relaxations of candidate slabs, 3 runs (at most 112 atoms): from 33 s (1 face) to 2.3 min (13 faces) on 16 vCPUs, summing to 3.5 min.", "r²SCAN relaxation in a fixed cell, 5 runs (cell with vacuum): from 25 s (12 atoms, 81 k-points, 5 steps) to 30 min (40 atoms, 30 k-points, 8 steps) on 16 vCPUs, summing to 39 min.", "r²SCAN single point, 6 runs: from 15 s (8 atoms, 1,248 k-points) to 2.5 min (40 atoms, 56 k-points, cell with vacuum) on 16 vCPUs (AMD EPYC), summing to 5.9 min.", "r²SCAN single point, 4 runs: from 12 s (4 atoms, 2,028 k-points) to 63 s (4 atoms, 2,184 k-points) on 4 vCPUs (AMD EPYC), summing to 2.7 min.", "Together these used 13 vCPU-hours.", "These runs were for 5 cuts of its faces together."]}}